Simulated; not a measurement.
{"formula": "PdAuBi", "space_group": "Cmcm", "property": "relaxed structure and formation energy", "method": {"name": "r²SCAN", "program": "dft", "known_error": "On compounds other than oxides and halides in our tests, it missed measured formation enthalpies by 0.06 eV per atom and volumes by 1.6% on average. Its competing phases and elements may have used any of our builds. Put on one zero, their energies agreed within 0.13 meV per atom in nine of ten, but about one magnetic run in fifty ended in another state."}, "notes": ["A learned potential took the relaxation's first steps, and DFT finished it. No distortion of lower symmetry was looked for, except any that an order of spins or orbitals brings, so the crystal may be unstable against one.", "The values with spin–orbit coupling rest on a further run, with no atom moved. All the others leave it out. In our tests on four compounds of Pb, formation energies lay 0.12 eV per atom below measured enthalpies on average without the coupling, and 0.03 below with it.", "The hull is built from a list of measured and predicted phases of these elements, in the same method. Most of those were relaxed by a learned potential and then loosely by DFT, which in a few left the potential's cell as it was.", "In our tests the cohesive energies of 22 transition metals missed by 0.4 eV per atom on average, and a compound carries its elements' errors in proportion.", "Without spin–orbit coupling, which lowers free atoms of Tl, Pb, Bi and Po, the cohesive energy is too high.", "The states at the Fermi level are averaged over about 0.1 eV.", "The formation energy is relative to fcc Pd (ferromagnetic in r²SCAN, unlike the real metal; the moments lower that metal by about 10 meV per Pd atom), fcc Au and rhombohedral Bi.", "Our list of phases has no other structure of this formula, so none was compared."], "caution": "Some of these results are doubtful; see the notes after them.", "values": {"formation_energy_eV_per_atom": -0.149, "energy_above_hull_meV_per_atom": 50, "cohesive_energy_eV_per_atom": 3.42, "band_gap_eV": 0.0, "states_at_fermi_level_per_eV_per_atom": 0.3, "unenhanced_sommerfeld_coefficient_mJ_per_K2_per_mol_of_atoms": 0.7, "density_g_per_cm3": 13.71, "volume_Å3_per_atom": 20.69, "magnetic_order": "none", "formation_energy_with_spin_orbit_eV_per_atom": -0.1, "band_gap_with_spin_orbit_eV": 0.0, "states_at_fermi_level_with_spin_orbit_per_eV_per_atom": 0.32, "dimensions_of_bonding": 3, "is_polar": false, "nearest_neighbours_Å": {"Au–Au": 2.8, "Pd–Bi": 2.8}, "neighbours": {"Pd": "4 Bi (2 at 2.80 and 2 at 2.90 Å) and 4 Au at 2.81 Å", "Au": "2 Au at 2.80 Å, 4 Pd at 2.81 Å and 4 Bi at 3.27 Å", "Bi": "4 Pd (2 at 2.80 and 2 at 2.90 Å) and 4 Au at 3.27 Å"}, "shortest_distances_of_other_pairs_Å": {"Bi–Bi": 3.63, "Pd–Pd": 3.93}, "lowest_mixture_of_other_formulas": [{"formula": "PdBi", "space_group": "P6_3/mmc", "share_of_atoms": 0.667, "formation_energy_eV_per_atom": -0.298, "structure_is_from": "the Materials Project"}, {"formula": "Au", "share_of_atoms": 0.333}], "energy_above_that_mixture_meV_per_atom": 50}, "structure": {"cell": {"a": 3.934, "b": 11.29, "c": 5.591}, "sites": [["Pd", "4c", 0, 0.3723, 0.25], ["Au", "4a", 0, 0, 0], ["Bi", "4c", 0, 0.6961, 0.25]], "relaxed_in": "r²SCAN", "before_relaxation": {"source": "a calculated one from the Alexandria database", "space_group": "Cmcm", "cell": {"a": 4.419, "b": 9.945, "c": 5.691}, "sites": [["Pd", "4c", 0, 0.3912, 0.25], ["Au", "4a", 0, 0, 0], ["Bi", "4c", 0, 0.7021, 0.25]]}}, "notes_on_the_results": {"notes": ["The crystal's relaxation moved far from the starting structure.", "No lower state came from starting with parallel spins."]}, "run_times": {"relaxation_and_ground_state": ["The learned potential PET-MAD, first guess at the structure, which DFT may not use (6 atoms): 12 s on 4 vCPUs (AMD EPYC).", "r²SCAN single point, 5 runs (6 atoms): from 10 s (80 k-points, spin-polarised) to 17 s (756 k-points) on 4 vCPUs (AMD EPYC), summing to 63 s.", "r²SCAN relaxation (6 atoms, 320 k-points, 5 steps): 23 s on 4 vCPUs (AMD EPYC).", "r²SCAN relaxation (6 atoms, 756 k-points, 10 steps): 20 s on 16 vCPUs (AMD EPYC).", "r²SCAN single point with band energies (6 atoms, 360 k-points, bands at 301 k-points): 8 s on 16 vCPUs (AMD EPYC).", "r²SCAN single point with density of states (6 atoms, 144 k-points, 1,152-point k-mesh for the density of states): 16 s on 4 vCPUs (AMD EPYC).", "r²SCAN+SOC single point with density of states (6 atoms, 144 k-points, 1,152-point k-mesh for the density of states): 19 s on 16 vCPUs (AMD EPYC).", "Together these used 20 vCPU-minutes."]}}